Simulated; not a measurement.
{"formula": "La5InSn2", "space_group": "I4/mcm", "property": "a calculation that gave no result", "of": {"calculation": "magnetocrystalline anisotropy", "settings": {"functional": "r2SCAN", "self-consistent": false}}, "method": {"name": "magnetocrystalline anisotropy, for the crystal as relaxed in r²SCAN", "program": "dft"}, "caution": "The crystal's structure or ground state is in some doubt; see the notes after the results.", "structure": {"cell": {"a": 8.618, "c": 14.484}, "sites": [["La", "4c", 0, 0, 0], ["La", "16l", 0.17, 0.67, 0.1499], ["In", "4a", 0, 0, 0.25], ["Sn", "8h", 0.3704, 0.8704, 0]], "relaxed_in": "r²SCAN", "starting_structure": "a calculated one from the Alexandria database"}, "ground_state": {"method": "r²SCAN", "program": "dft", "energy_above_hull_meV_per_atom": 33, "magnetic_order": "ferromagnetic", "kind_of_order_is_decided_in_this_method": false}, "notes_on_the_results": {"notes": ["The anisotropy is not settled, since the spins' response to spin–orbit coupling could not be solved.", "The remaining notes are on the crystal's structure and ground state.", "The crystal lies 33 meV per atom above another structure of this formula, one built by analogy with a form of La₅GaSn₂, in space group I4/mcm too but with its atoms arranged differently.", "The magnetic order is undecided, since a rougher run with opposed spins, which are slight within the atomic spheres, ended near or below parallel spins and wasn't followed up. DFT often gives a metal weak moments that the real one lacks, so this one's may not be real."]}, "run_times": {"this_calculation": ["r²SCAN single point with force-theorem magnetic anisotropy, stopped by an error (16 atoms, 75 k-points, spin-polarised): 6.3 min on 16 vCPUs (Intel Xeon)."]}}